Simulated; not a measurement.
{"formula": "Ca2GaBi2", "space_group": "Cmc2_1", "property": "band gap", "method": {"name": "HSE06, without phonons or spin–orbit coupling, but for the values that name the coupling", "program": "dft", "known_error": "In our tests HSE06 closed several narrow gaps, of up to 0.3 eV, and an optical one of 0.75 eV. A zero can also be false where the real crystal has a lower symmetry."}, "values": {"band_gap_eV": 0.0, "band_gap_with_spin_orbit_eV": 0.0}, "structure": {"cell": {"a": 5.166, "b": 16.483, "c": 6.984}, "sites": [["Ca", "4a", 0, 0.0063, 0], ["Ca", "4a", 0, 0.2078, 0.2631], ["Ga", "4a", 0, 0.4001, 0.1746], ["Bi", "4a", 0, 0.1676, 0.7491], ["Bi", "4a", 0, 0.4264, 0.7607]], "relaxed_in": "r²SCAN+rVV10", "starting_structure": "a calculated one from the Alexandria database"}, "ground_state": {"method": "r²SCAN+rVV10", "program": "dft", "energy_above_hull_meV_per_atom": 89, "band_gap_eV": 0.0, "band_gap_with_spin_orbit_eV": 0.0, "magnetic_order": "none"}, "notes_on_the_results": {"notes": ["When HSE06 is made self-consistent with spin–orbit coupling, there is still no gap."]}, "run_times": {"this_property": ["HSE06 single point with band energies (10 atoms, 48 k-points, bands at 7 k-points): 34 s on 16 vCPUs (AMD EPYC).", "r²SCAN+SOC single point with band energies (10 atoms, 120 k-points, with a search for the band edges over many further k-points): 26 s on 16 vCPUs (AMD EPYC).", "HSE06+SOC single point with band energies (10 atoms, 48 k-points, bands at 1 k-point): 2.5 min on 32 vCPUs (AMD EPYC).", "r²SCAN single point, 2 runs (10 atoms): 10 s (36 k-points) and 62 s (320 k-points) on 4 vCPUs (AMD EPYC).", "r²SCAN single point with band energies (10 atoms, 160 k-points, bands at 152 k-points): 34 s on 16 vCPUs (AMD EPYC).", "Together these used 1.8 vCPU-hours."]}}